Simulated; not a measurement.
{"formula": "PdCu2Ga2", "space_group": "C2/m", "property": "plasma frequency and Fermi velocity", "method": {"name": "r²SCAN", "program": "The DFT code and BoltzTraP2 26.3.1", "known_error": "In our tests on 28 metals, its plasma frequencies missed the measured ones by 13% in the median and were mostly too high, most of all in the magnets Fe and FeSn, at 1.7 and 2.6 times the measured."}, "notes": ["BoltzTraP2 interpolated the bands from 2295 irreducible k-points. The sums over the Fermi surface are at 300 K, without spin–orbit coupling. The plasma frequency is Drude's, unscreened. All electrons are taken to have one mean free path λ, which isn't calculated. Correlations that make electrons heavier are left out."], "values": {"plasma_frequency_eV": 7.04, "rms_fermi_velocity_1e5_m_per_s": 10.2, "resistivity_times_mean_free_path_1e-16_ohm_m2": 10.5, "lowest_plasma_frequency_eV": 6.08, "highest_plasma_frequency_eV": 7.94, "resistivity_times_mean_free_path_along_best_axis_1e-16_ohm_m2": 8.26, "resistivity_times_mean_free_path_along_worst_axis_1e-16_ohm_m2": 13.3}, "structure": {"cell": {"a": 8.27, "b": 3.507, "c": 6.162, "beta": 131.21}, "sites": [["Pd", "2a", 0, 0, 0], ["Cu", "4i", 0.3965, 0, 0.5919], ["Ga", "4i", 0.1931, 0, 0.7784]], "relaxed_in": "r²SCAN", "starting_structure": "a calculated one from the Alexandria database"}, "ground_state": {"method": "r²SCAN", "program": "dft", "energy_above_hull_meV_per_atom": 64, "magnetic_order": "none"}, "notes_on_the_results": {"notes": ["The plasma frequency is 7.94 eV at 15° from a, 6.97 along b and 6.08 at 15° from the normal to the ab plane, with a root mean square of 7.04. On their own k-mesh, these sums have 0.25 states per eV and atom at the Fermi level.", "The resistivity times λ is 8.26 × 10⁻¹⁶ Ω m² at 17° from a, 11.2 along b and 13.3 at 17° from the normal to the ab plane, with a harmonic mean of 10.5."]}, "run_times": {"this_property": ["r²SCAN single point with band energies, 3 runs (5 atoms, 672 k-points): from 22 s to 31 s (both of those: bands at 320 k-points) on 4 vCPUs (AMD EPYC), summing to 80 s.", "r²SCAN single point with band energies, 3 runs (5 atoms, 672 k-points): from 9 s (bands at 814 k-points) to 11 s (bands at 1,147 k-points) on 16 vCPUs (AMD EPYC), summing to 30 s.", "BoltzTraP2, band interpolation and Boltzmann transport, 3 runs (5 atoms): from 9 s (3 bands, 296 irreducible k-points) to 39 s (4 bands, 2,295 irreducible k-points) on 4 vCPUs (AMD EPYC), summing to 60 s.", "Together these used 17 vCPU-minutes."]}}